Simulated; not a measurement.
{"series": "On surfaces of GaF₃, AlCl(CH₃)₂ hands one CH₃ to a metal atom, and leaves with one of the surface's halogen atoms", "what_changes": "the face or the site", "about": "These values are gathered from the members' own records, and the series may have further members that aren't given here. A pair of members is compared in the methods that have both. The methods disagree on it if two put it in opposite orders, each by more than any stated margin, and it's otherwise too close to tell if one is within that margin. Signs are counted likewise. A percentage is null where the mean size is within the margin. Agreement between methods doesn't show that they're right.", "quantities": [{"quantity": "the barrier from the lowest earlier minimum on the surface to the saddle, in eV", "methods_and_checks": ["A model of a step in thermal atomic layer etching. Materials and reagents are varied systematically, so this pair needn't be a known or workable etch. A star marks what is bound to the surface. Each gas is the one written molecule, though some would condense or form dimers, as those of Al and Ga do strongly. Plane-wave PAW DFT on slabs in the DFT code, with no zero-point terms. A learned potential proposed the structures, r²SCAN+rVV10 converged them, and any other method is a single point on those. This sort missed our check against the temperatures at which chlorosilanes begin to exchange Cl for F on fluoride powders, which tests only an order. Over 14 cases, the path's highest point over the free reagent in r²SCAN+rVV10 put 16 of 22 like pairs (73%) in the measured order, where the mark was 75% and chance gives 50%. No other reagent or sort of surface was tested. Si(CH₃)₄, which doesn't react, lay above SiCl₄ on 5 of the 5 fluorides that have both values, where the mark was 5 of 6. No single step's measured barrier was found. RPBE has no dispersion term, so can put a state that dispersion binds, as it does a large adsorbed molecule, far too high. The methods' agreement is therefore also counted without it. A search with twice the effort and another seed led DFT to a highest saddle or a product over 0.1 eV lower in 8 of 28 repeated cases (by up to 1.19 eV), and to another sort of outcome in 3. On bare oxides alone, it found a lower one in 4 of 7. "], "members": [{"member": "GaF₃(01-12) at its fivefold site", "note": "F* + AlCl(CH₃)₂ → CH₃* + AlFCl(CH₃). Al goes to a bridging F of the same Ga atom. In r²SCAN+rVV10 this path's own products lie 1.6 eV above the saddle.", "r²SCAN+rVV10": 0.31, "HSE06-D3(BJ)": 0.46, "rev-vdW-DF2": 0.47, "RPBE": 0.87, "ωB97M-V": 0.39}, {"member": "GaF₃(01-12) with one added GaF₃ unit", "note": "F* + AlCl(CH₃)₂ → CH₃* + AlFCl(CH₃). Al goes to a terminal F of the same Ga atom. The Al–F bond is already made at the path's start, and its forming may have a barrier. DFT also followed a path whose top lies 0.74 eV lower. No path was converged up to one of its minima, so a higher saddle may lie there. Its own record lists a doubt. It counts from the gas bound at another site.", "r²SCAN+rVV10": 1.73, "HSE06-D3(BJ)": 1.71, "rev-vdW-DF2": 1.63, "RPBE": 1.22}], "agreement": {"margin": 0.03, "all methods but RPBE": {"on_each_member's_sign": {"agree": 2, "disagree": 0}, "on_each_pair's_order": {"agree": 1, "disagree": 0}}, "all methods": {"on_each_member's_sign": {"agree": 2, "disagree": 0}, "on_each_pair's_order": {"agree": 1, "disagree": 0}}, "HSE06-D3(BJ) against r²SCAN+rVV10": {"on_each_member's_sign": {"agree": 2, "disagree": 0}, "on_each_pair's_order": {"agree": 1, "disagree": 0}, "mean_difference": 0.065, "mean_absolute_difference_as_percent_of_the_mean_size": 8.3, "mean_absolute_difference_in_changes_between_members_as_percent_of_their_mean_size": 12.0}, "rev-vdW-DF2 against r²SCAN+rVV10": {"on_each_member's_sign": {"agree": 2, "disagree": 0}, "on_each_pair's_order": {"agree": 1, "disagree": 0}, "mean_difference": 0.03, "mean_absolute_difference_as_percent_of_the_mean_size": 12.7, "mean_absolute_difference_in_changes_between_members_as_percent_of_their_mean_size": 18.3}, "RPBE against r²SCAN+rVV10": {"on_each_member's_sign": {"agree": 2, "disagree": 0}, "on_each_pair's_order": {"agree": 1, "disagree": 0}, "mean_difference": 0.025, "mean_absolute_difference_as_percent_of_the_mean_size": 52.5, "mean_absolute_difference_in_changes_between_members_as_percent_of_their_mean_size": 75.4}}}, {"quantity": "the largest rise on the whole way from the reactants to the products, any desorption included, in eV", "methods_and_checks": ["A model of a step in thermal atomic layer etching. Materials and reagents are varied systematically, so this pair needn't be a known or workable etch. A star marks what is bound to the surface. Each gas is the one written molecule, though some would condense or form dimers, as those of Al and Ga do strongly. Plane-wave PAW DFT on slabs in the DFT code, with no zero-point terms. A learned potential proposed the structures, r²SCAN+rVV10 converged them, and any other method is a single point on those. This sort missed our check against the temperatures at which chlorosilanes begin to exchange Cl for F on fluoride powders, which tests only an order. Over 14 cases, the path's highest point over the free reagent in r²SCAN+rVV10 put 16 of 22 like pairs (73%) in the measured order, where the mark was 75% and chance gives 50%. No other reagent or sort of surface was tested. Si(CH₃)₄, which doesn't react, lay above SiCl₄ on 5 of the 5 fluorides that have both values, where the mark was 5 of 6. No single step's measured barrier was found. RPBE has no dispersion term, so can put a state that dispersion binds, as it does a large adsorbed molecule, far too high. The methods' agreement is therefore also counted without it. A search with twice the effort and another seed led DFT to a highest saddle or a product over 0.1 eV lower in 8 of 28 repeated cases (by up to 1.19 eV), and to another sort of outcome in 3. On bare oxides alone, it found a lower one in 4 of 7. "], "members": [{"member": "GaF₃(01-12) at its fivefold site", "note": "F* + AlCl(CH₃)₂ → CH₃* + AlFCl(CH₃). Al goes to a bridging F of the same Ga atom. In r²SCAN+rVV10 this path's own products lie 1.6 eV above the saddle. In r²SCAN+rVV10 it is the leaving molecule's desorption (with any later settling of the surface), after the exchange, from the most strongly bound state that a separate search found, into which no path was calculated. Along the path alone it's 2.43 eV.", "r²SCAN+rVV10": 2.84, "HSE06-D3(BJ)": 2.66, "rev-vdW-DF2": 2.37, "RPBE": 1.49, "ωB97M-V": 2.74}, {"member": "GaF₃(01-12) with one added GaF₃ unit", "note": "F* + AlCl(CH₃)₂ → CH₃* + AlFCl(CH₃). Al goes to a terminal F of the same Ga atom. The Al–F bond is already made at the path's start, and its forming may have a barrier. DFT also followed a path whose top lies 0.74 eV lower. No path was converged up to one of its minima, so a higher saddle may lie there. In r²SCAN+rVV10 it is the leaving molecule's desorption (with any later settling of the surface), after the exchange, from the most strongly bound state that a separate search found, into which no path was calculated. Along the path alone it's 1.73 eV. Its own record lists a doubt.", "r²SCAN+rVV10": 2.28, "HSE06-D3(BJ)": 2.29, "rev-vdW-DF2": 2.05, "RPBE": 1.5}], "agreement": {"margin": 0.03, "all methods but RPBE": {"on_each_member's_sign": {"agree": 2, "disagree": 0}, "on_each_pair's_order": {"agree": 1, "disagree": 0}}, "all methods": {"on_each_member's_sign": {"agree": 2, "disagree": 0}, "on_each_pair's_order": {"agree": 0, "disagree": 0, "too_close_to_tell": 1}}, "HSE06-D3(BJ) against r²SCAN+rVV10": {"on_each_member's_sign": {"agree": 2, "disagree": 0}, "on_each_pair's_order": {"agree": 1, "disagree": 0}, "mean_difference": -0.085, "mean_absolute_difference_as_percent_of_the_mean_size": 3.7, "mean_absolute_difference_in_changes_between_members_as_percent_of_their_mean_size": 33.9}, "rev-vdW-DF2 against r²SCAN+rVV10": {"on_each_member's_sign": {"agree": 2, "disagree": 0}, "on_each_pair's_order": {"agree": 1, "disagree": 0}, "mean_difference": -0.35, "mean_absolute_difference_as_percent_of_the_mean_size": 13.7, "mean_absolute_difference_in_changes_between_members_as_percent_of_their_mean_size": 42.9}, "RPBE against r²SCAN+rVV10": {"on_each_member's_sign": {"agree": 2, "disagree": 0}, "on_each_pair's_order": {"agree": 0, "disagree": 0, "too_close_to_tell": 1}, "mean_difference": -1.06, "mean_absolute_difference_as_percent_of_the_mean_size": 41.6, "mean_absolute_difference_in_changes_between_members_as_percent_of_their_mean_size": 101.8}}}, {"quantity": "the saddle's energy from the gas, in eV", "methods_and_checks": ["A model of a step in thermal atomic layer etching. Materials and reagents are varied systematically, so this pair needn't be a known or workable etch. A star marks what is bound to the surface. Each gas is the one written molecule, though some would condense or form dimers, as those of Al and Ga do strongly. Plane-wave PAW DFT on slabs in the DFT code, with no zero-point terms. A learned potential proposed the structures, r²SCAN+rVV10 converged them, and any other method is a single point on those. This sort missed our check against the temperatures at which chlorosilanes begin to exchange Cl for F on fluoride powders, which tests only an order. Over 14 cases, the path's highest point over the free reagent in r²SCAN+rVV10 put 16 of 22 like pairs (73%) in the measured order, where the mark was 75% and chance gives 50%. No other reagent or sort of surface was tested. Si(CH₃)₄, which doesn't react, lay above SiCl₄ on 5 of the 5 fluorides that have both values, where the mark was 5 of 6. No single step's measured barrier was found. RPBE has no dispersion term, so can put a state that dispersion binds, as it does a large adsorbed molecule, far too high. The methods' agreement is therefore also counted without it. A search with twice the effort and another seed led DFT to a highest saddle or a product over 0.1 eV lower in 8 of 28 repeated cases (by up to 1.19 eV), and to another sort of outcome in 3. On bare oxides alone, it found a lower one in 4 of 7. "], "members": [{"member": "GaF₃(01-12) at its fivefold site", "note": "F* + AlCl(CH₃)₂ → CH₃* + AlFCl(CH₃). Al goes to a bridging F of the same Ga atom. In r²SCAN+rVV10 this path's own products lie 1.6 eV above the saddle.", "r²SCAN+rVV10": -2.03, "HSE06-D3(BJ)": -1.75, "rev-vdW-DF2": -1.54, "RPBE": -0.19, "ωB97M-V": -1.88}, {"member": "GaF₃(01-12) with one added GaF₃ unit", "note": "F* + AlCl(CH₃)₂ → CH₃* + AlFCl(CH₃). Al goes to a terminal F of the same Ga atom. The Al–F bond is already made at the path's start, and its forming may have a barrier. DFT also followed a path whose top lies 0.74 eV lower. No path was converged up to one of its minima, so a higher saddle may lie there. Its own record lists a doubt.", "r²SCAN+rVV10": -0.61, "HSE06-D3(BJ)": -0.5, "rev-vdW-DF2": -0.39, "RPBE": 0.15}], "agreement": {"margin": 0.03, "all methods but RPBE": {"on_each_member's_sign": {"agree": 2, "disagree": 0}, "on_each_pair's_order": {"agree": 1, "disagree": 0}}, "all methods": {"on_each_member's_sign": {"agree": 1, "disagree": 1}, "on_each_pair's_order": {"agree": 1, "disagree": 0}}, "HSE06-D3(BJ) against r²SCAN+rVV10": {"on_each_member's_sign": {"agree": 2, "disagree": 0}, "on_each_pair's_order": {"agree": 1, "disagree": 0}, "mean_difference": 0.195, "mean_absolute_difference_as_percent_of_the_mean_size": 14.8, "mean_absolute_difference_in_changes_between_members_as_percent_of_their_mean_size": 12.0}, "rev-vdW-DF2 against r²SCAN+rVV10": {"on_each_member's_sign": {"agree": 2, "disagree": 0}, "on_each_pair's_order": {"agree": 1, "disagree": 0}, "mean_difference": 0.355, "mean_absolute_difference_as_percent_of_the_mean_size": 26.9, "mean_absolute_difference_in_changes_between_members_as_percent_of_their_mean_size": 19.0}, "RPBE against r²SCAN+rVV10": {"on_each_member's_sign": {"agree": 1, "disagree": 1}, "on_each_pair's_order": {"agree": 1, "disagree": 0}, "mean_difference": 1.3, "mean_absolute_difference_as_percent_of_the_mean_size": 98.5, "mean_absolute_difference_in_changes_between_members_as_percent_of_their_mean_size": 76.1}}}, {"quantity": "the adsorption energy, in eV", "methods_and_checks": ["A model of a step in thermal atomic layer etching. Materials and reagents are varied systematically, so this pair needn't be a known or workable etch. A star marks what is bound to the surface. Each gas is the one written molecule, though some would condense or form dimers, as those of Al and Ga do strongly. Plane-wave PAW DFT on slabs in the DFT code, with no zero-point terms. A learned potential proposed the structures, r²SCAN+rVV10 converged them, and any other method is a single point on those. This sort missed our check against the temperatures at which chlorosilanes begin to exchange Cl for F on fluoride powders, which tests only an order. Over 14 cases, the path's highest point over the free reagent in r²SCAN+rVV10 put 16 of 22 like pairs (73%) in the measured order, where the mark was 75% and chance gives 50%. No other reagent or sort of surface was tested. Si(CH₃)₄, which doesn't react, lay above SiCl₄ on 5 of the 5 fluorides that have both values, where the mark was 5 of 6. No single step's measured barrier was found. RPBE has no dispersion term, so can put a state that dispersion binds, as it does a large adsorbed molecule, far too high. The methods' agreement is therefore also counted without it. A search with twice the effort and another seed led DFT to a highest saddle or a product over 0.1 eV lower in 8 of 28 repeated cases (by up to 1.19 eV), and to another sort of outcome in 3. On bare oxides alone, it found a lower one in 4 of 7. "], "members": [{"member": "GaF₃(01-12) at its fivefold site", "note": "F* + AlCl(CH₃)₂ → CH₃* + AlFCl(CH₃). The gas is bound as an adduct, by its Al to the surface's F.", "r²SCAN+rVV10": -2.33, "HSE06-D3(BJ)": -2.21, "rev-vdW-DF2": -2.0, "RPBE": -1.06, "ωB97M-V": -2.27}, {"member": "GaF₃(01-12) with one added GaF₃ unit", "note": "F* + AlCl(CH₃)₂ → CH₃* + AlFCl(CH₃). The gas is bound as an adduct, by its Al to the surface's F. Its own record lists a doubt.", "r²SCAN+rVV10": -2.34, "HSE06-D3(BJ)": -2.21, "rev-vdW-DF2": -2.02, "RPBE": -1.07}], "agreement": {"margin": 0.03, "all methods but RPBE": {"on_each_member's_sign": {"agree": 2, "disagree": 0}, "on_each_pair's_order": {"agree": 0, "disagree": 0, "too_close_to_tell": 1}}, "all methods": {"on_each_member's_sign": {"agree": 2, "disagree": 0}, "on_each_pair's_order": {"agree": 0, "disagree": 0, "too_close_to_tell": 1}}, "HSE06-D3(BJ) against r²SCAN+rVV10": {"on_each_member's_sign": {"agree": 2, "disagree": 0}, "on_each_pair's_order": {"agree": 0, "disagree": 0, "too_close_to_tell": 1}, "mean_difference": 0.125, "mean_absolute_difference_as_percent_of_the_mean_size": 5.4, "mean_absolute_difference_in_changes_between_members_as_percent_of_their_mean_size": null}, "rev-vdW-DF2 against r²SCAN+rVV10": {"on_each_member's_sign": {"agree": 2, "disagree": 0}, "on_each_pair's_order": {"agree": 0, "disagree": 0, "too_close_to_tell": 1}, "mean_difference": 0.325, "mean_absolute_difference_as_percent_of_the_mean_size": 13.9, "mean_absolute_difference_in_changes_between_members_as_percent_of_their_mean_size": null}, "RPBE against r²SCAN+rVV10": {"on_each_member's_sign": {"agree": 2, "disagree": 0}, "on_each_pair's_order": {"agree": 0, "disagree": 0, "too_close_to_tell": 1}, "mean_difference": 1.27, "mean_absolute_difference_as_percent_of_the_mean_size": 54.4, "mean_absolute_difference_in_changes_between_members_as_percent_of_their_mean_size": null}}}, {"quantity": "the reaction energy, in eV", "methods_and_checks": ["A model of a step in thermal atomic layer etching. Materials and reagents are varied systematically, so this pair needn't be a known or workable etch. A star marks what is bound to the surface. Each gas is the one written molecule, though some would condense or form dimers, as those of Al and Ga do strongly. Plane-wave PAW DFT on slabs in the DFT code, with no zero-point terms. A learned potential proposed the structures, r²SCAN+rVV10 converged them, and any other method is a single point on those. This sort missed our check against the temperatures at which chlorosilanes begin to exchange Cl for F on fluoride powders, which tests only an order. Over 14 cases, the path's highest point over the free reagent in r²SCAN+rVV10 put 16 of 22 like pairs (73%) in the measured order, where the mark was 75% and chance gives 50%. No other reagent or sort of surface was tested. Si(CH₃)₄, which doesn't react, lay above SiCl₄ on 5 of the 5 fluorides that have both values, where the mark was 5 of 6. No single step's measured barrier was found. RPBE has no dispersion term, so can put a state that dispersion binds, as it does a large adsorbed molecule, far too high. The methods' agreement is therefore also counted without it. A search with twice the effort and another seed led DFT to a highest saddle or a product over 0.1 eV lower in 8 of 28 repeated cases (by up to 1.19 eV), and to another sort of outcome in 3. On bare oxides alone, it found a lower one in 4 of 7. "], "members": [{"member": "GaF₃(01-12) at its fivefold site", "note": "F* + AlCl(CH₃)₂ → CH₃* + AlFCl(CH₃).", "r²SCAN+rVV10": -0.39, "HSE06-D3(BJ)": -0.35, "rev-vdW-DF2": -0.55, "RPBE": -0.31, "ωB97M-V": -0.42}, {"member": "GaF₃(01-12) with one added GaF₃ unit", "note": "F* + AlCl(CH₃)₂ → CH₃* + AlFCl(CH₃). Its own record lists a doubt.", "r²SCAN+rVV10": -1.46, "HSE06-D3(BJ)": -1.47, "rev-vdW-DF2": -1.57, "RPBE": -1.53}], "agreement": {"margin": 0.03, "all methods but RPBE": {"on_each_member's_sign": {"agree": 2, "disagree": 0}, "on_each_pair's_order": {"agree": 1, "disagree": 0}}, "all methods": {"on_each_member's_sign": {"agree": 2, "disagree": 0}, "on_each_pair's_order": {"agree": 1, "disagree": 0}}, "HSE06-D3(BJ) against r²SCAN+rVV10": {"on_each_member's_sign": {"agree": 2, "disagree": 0}, "on_each_pair's_order": {"agree": 1, "disagree": 0}, "mean_difference": 0.015, "mean_absolute_difference_as_percent_of_the_mean_size": 2.7, "mean_absolute_difference_in_changes_between_members_as_percent_of_their_mean_size": 4.7}, "rev-vdW-DF2 against r²SCAN+rVV10": {"on_each_member's_sign": {"agree": 2, "disagree": 0}, "on_each_pair's_order": {"agree": 1, "disagree": 0}, "mean_difference": -0.135, "mean_absolute_difference_as_percent_of_the_mean_size": 14.6, "mean_absolute_difference_in_changes_between_members_as_percent_of_their_mean_size": 4.7}, "RPBE against r²SCAN+rVV10": {"on_each_member's_sign": {"agree": 2, "disagree": 0}, "on_each_pair's_order": {"agree": 1, "disagree": 0}, "mean_difference": 0.005, "mean_absolute_difference_as_percent_of_the_mean_size": 8.1, "mean_absolute_difference_in_changes_between_members_as_percent_of_their_mean_size": 14.0}}}]}